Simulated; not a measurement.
{"formula": "AgTaTe4", "space_group": "P-1", "property": "plasma frequency and Fermi velocity", "method": {"name": "r²SCAN+rVV10", "program": "The DFT code and BoltzTraP2 26.3.1", "known_error": "In our tests on 28 metals, its plasma frequencies missed the measured ones by 13% in the median and were mostly too high, most of all in the magnets Fe and FeSn, at 1.7 and 2.6 times the measured."}, "notes": ["BoltzTraP2 interpolated the bands from 352 irreducible k-points. The sums over the Fermi surface are at 300 K, without spin–orbit coupling. The plasma frequency is Drude's, unscreened. All electrons are taken to have one mean free path λ, which isn't calculated. Correlations that make electrons heavier are left out.", "The remaining notes are on the crystal's structure and ground state.", "r²SCAN+rVV10 puts Cu's and Ag's filled d levels too high, so such a compound's gap is typically 0.6 to 1.1 eV too narrow, and can close."], "caution": "Some of these results are doubtful; see the notes after them.", "values": {"plasma_frequency_eV": 1.3, "rms_fermi_velocity_1e5_m_per_s": 3.07, "resistivity_times_mean_free_path_1e-16_ohm_m2": 95.9, "lowest_plasma_frequency_eV": 1.03, "highest_plasma_frequency_eV": 1.55, "resistivity_times_mean_free_path_along_best_axis_1e-16_ohm_m2": 72.2, "resistivity_times_mean_free_path_along_worst_axis_1e-16_ohm_m2": 141}, "structure": {"cell": {"a": 6.616, "b": 6.635, "c": 7.874, "alpha": 107.45, "beta": 104.59, "gamma": 90.51}, "sites": [["Ag", "2i", 0.2113, 0.3824, 0.0413], ["Ta", "2i", 0.2491, 0.0031, 0.4985], ["Te", "2i", 0.0418, 0.3799, 0.6422], ["Te", "2i", 0.0917, 0.9775, 0.7991], ["Te", "2i", 0.4032, 0.7937, 0.1861], ["Te", "2i", 0.4622, 0.283, 0.368]], "relaxed_in": "r²SCAN+rVV10", "starting_structure": "a calculated one from the Alexandria database"}, "ground_state": {"method": "r²SCAN+rVV10", "program": "dft", "energy_above_hull_meV_per_atom": 40, "magnetic_order": "none"}, "notes_on_the_results": {"notes": ["The plasma frequency is 1.55 eV at 13° from b, 1.26 at 20° from the normal to the ab plane and 1.03 at 15° from a, with a root mean square of 1.30. On their own k-mesh, these sums have 0.18 states per eV and atom at the Fermi level.", "The resistivity times λ is 72.2 × 10⁻¹⁶ Ω m² at 20° from b, 96.9 at 16° from [111] and 141 at 15° from a, with a harmonic mean of 95.9.", "In this method it has few carriers, whose number rests on a slight overlap of the bands, so these figures are only rough."]}, "run_times": {"this_property": ["r²SCAN+rVV10 single point with band energies, 3 runs (12 atoms, 150 k-points): from 46 s (bands at 320 k-points) to 50 s (bands at 352 k-points) on 16 vCPUs (Intel Xeon), summing to 2.4 min.", "BoltzTraP2, band interpolation and Boltzmann transport, 2 runs (12 atoms, 3 bands): 3 s (123 irreducible k-points) and 3 s (352 irreducible k-points) on 4 vCPUs (AMD EPYC).", "Together these used 39 vCPU-minutes."]}}